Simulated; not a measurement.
{"formula": "CoCrI6", "space_group": "C2/c", "property": "magnetic ordering temperature, exchange couplings and magnons", "method": {"name": "r²SCAN linear response, with a classical Monte Carlo", "program": "The DFT code and UppASD 6.0.2"}, "notes": ["These values belong to the calculated collinear order, which may well not be the real one, and another order would have others.", "The spins are turned slightly, with all the electrons free to relax, and the energy is mapped on E = −Σ J e·e over pairs of unit vectors, so a positive J favours parallel spins.", "The response leaves out the U with which the crystal was relaxed.", "The model leaves out anisotropy, which can hold a collinear order against a small gain.", "The Curie–Weiss temperature is much rougher than an ordering temperature, and can have the wrong sign where couplings compete.", "A coupling's neighbours are the number of such pairs that an atom of its first site has, on average.", "The values leave out spin–orbit coupling.", "The remaining notes are on the crystal's structure and ground state.", "r²SCAN+U+rVV10 can choose the wrong magnetic order, or give one to a crystal that really has none."], "caution": "Some of these results are doubtful; see the notes after them.", "structure": {"cell": {"a": 6.834, "b": 12.035, "c": 13.027, "beta": 91.21}, "sites": [["Co", "4e", 0, 0.1694, 0.25], ["Cr", "4e", 0, 0.5004, 0.25], ["I", "8f", 0.1538, 0.3366, 0.3721], ["I", "8f", 0.1759, 0.006, 0.3691], ["I", "8f", 0.1731, 0.3402, 0.8709]], "relaxed_in": "r²SCAN+U+rVV10 (U = 2.3 eV on Co and 1 eV on Cr)", "starting_structure": "a guess, made by putting other elements into another crystal's structure, and relaxing or resizing it with learned potentials"}, "values": {"curie_temperature_K": null, "mean_field_temperature_K": null, "curie_weiss_temperature_K": 46, "model_keeps_the_order": false, "magnon_bandwidth_meV": null, "mean_spins_with_what_they_induce_μB": {"Co": 2.17, "Cr": 2.83}, "chief_couplings": [{"pair": "Co–Cr", "distance_Å": 3.98, "neighbours": 2, "J_meV": -2.07}, {"pair": "Co–Cr", "distance_Å": 3.98, "neighbours": 1, "J_meV": -1.02}, {"pair": "Co–Cr", "distance_Å": 7.57, "neighbours": 2, "J_meV": 1.02}, {"pair": "Co–Cr", "distance_Å": 7.63, "neighbours": 2, "J_meV": 1.51}, {"pair": "Co–Cr", "distance_Å": 7.7, "neighbours": 2, "J_meV": 1.03}, {"pair": "Co–Co", "distance_Å": 6.92, "neighbours": 4, "J_meV": -1.39}, {"pair": "Co–Co", "distance_Å": 11.89, "neighbours": 4, "J_meV": 1.19}, {"pair": "Cr–Cr", "distance_Å": 6.92, "neighbours": 4, "J_meV": 0.68}]}, "ground_state": {"method": "r²SCAN+U+rVV10", "program": "dft", "energy_above_hull_meV_per_atom": 72, "magnetic_order": "ferromagnetic"}, "notes_on_the_results": {"notes": ["An oxide or a halide without a gap is often a false metal, whose couplings can be far from the real crystal's.", "In this calculation it is a metal.", "All of one atom's couplings add up to: Co +8.75, Cr +14.0 meV. The model fades them out between 12 and 24 Å, and each sum is of the faded ones, though the chief couplings are given whole. Couplings that aren't listed change these sums markedly.", "Cooled in UppASD, the model ends in a spiral or canted state, 1.3 meV per spin below this order. That gain is 18.1% of the cooled state's energy. In that state the Co–Cr pairs at 3.98 Å that are parallel in this order have a mean cosine of −0.97, and the Cr–Cr pairs at 6.51 Å that are parallel in this order have a mean cosine of −1.00.", "In a classical Monte Carlo (UppASD) the cooled state orders at 39 K, against 54 K in mean field. Since that state isn't the collinear order that was calculated, neither of its temperatures is given as a value. Couplings from small turns may not hold so far from the calculated order, so they suggest only that turning some spins would lower it.", "The response is on a k-mesh of 192 points, with a smearing of 0.1 eV.", "A metal's distant couplings converge slowly. In our test on 142 metals of up to 16 atoms, by the force theorem, a k-mesh 1.5 times as fine, with the couplings faded out by 36 Å, changed the mean-field temperature by a median 1%. It changed those stiffnesses and magnon speeds that we would give as values by a median 3%, and one in ten by over 14%, and it reversed the order's stability against small turns in 9 of the metals.", "The remaining notes are on the crystal's structure and ground state.", "The crystal comes out as a metal with its U, which suits insulators: a U favours moments, and an order of charges or orbitals that would open a gap can be missed."]}, "run_times": {"this_property": ["r²SCAN single point (16 atoms, 30 k-points, spin-polarised, light settings): 23 s on 16 vCPUs (Intel Xeon).", "r²SCAN single point with exchange couplings (16 atoms, 192 k-points, spin-polarised): 24 min on 16 vCPUs (Intel Xeon).", "UppASD, classical Heisenberg Monte Carlo temperature scan with the model's ground state (4 spins and 844 couplings per cell, supercells of some thousands of spins): 4.5 min on 2 vCPUs (AMD EPYC).", "Together these used 6.5 vCPU-hours."]}}